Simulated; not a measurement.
{"formula": "Ba2PdAu", "space_group": "P4/mmm", "property": "Bader charges", "method": {"name": "r²SCAN, with Bader's analysis of the density", "program": "our DFT code", "known_error": "In our tests on over 100 crystals, our DFT code's and VASP's mean charges of an element differed by 0.01 e in the median, and by about 0.3 e at most, in perchlorates, where our DFT code's match a calculation with all the electrons."}, "notes": ["A Bader charge is not an oxidation state: in a salt it's usually smaller, and in an alloy it also counts how the atoms share the space.", "Our own script averages the atoms' charges, and gives any maximum of the density on a bond between two like atoms of a non-metal or metalloid to those atoms.", "Electrons between the atoms, as in an electride, count as an atom's unless the density has a maximum there.", "The values leave out spin–orbit coupling."], "caution": "The crystal's structure or ground state is in some doubt; see the notes after the results.", "structure": {"cell": {"a": 5.532, "c": 3.954}, "sites": [["Ba", "2e", 0, 0.5, 0.5], ["Pd", "1a", 0, 0, 0], ["Au", "1c", 0.5, 0.5, 0]], "relaxed_in": "r²SCAN", "starting_structure": "a calculated one from the Alexandria database"}, "values": {"mean_charges_e": {"Ba": 1.2, "Pd": -1.23, "Au": -1.16}, "mean_basin_volumes_Å3": {"Ba": 26.8, "Pd": 33.2, "Au": 34.2}}, "ground_state": {"method": "r²SCAN", "program": "our DFT code", "energy_above_hull_meV_per_atom": 42, "magnetic_order": "none"}, "notes_on_the_results": {"notes": ["The remaining notes are on the crystal's structure and ground state.", "The crystal lies 42 meV per atom above another structure of this formula, one from OQMD in space group P2_1/m."]}, "run_times": {"this_property": ["Our DFT code, r²SCAN single point with Bader charges (4 atoms, 1,764 k-points): 47 s on 4 vCPUs (Intel Xeon)."]}}